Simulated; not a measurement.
{"formula": "K3Bi2(PO4)3", "space_group": "C2/c", "property": "band gap under pressure", "method": {"name": "r²SCAN, from cells of slightly less and more volume with the shape and atoms relaxed, at 0 K", "program": "dft", "known_error": "In our tests of r²SCAN on nine mostly stiff crystals without moments, the gap's dE/d ln V was on average 1.0 eV from the measured one and its dE/dP 7 meV per GPa, though a soft crystal's error per GPa can be many times that."}, "notes": ["The slopes leave out spin–orbit coupling, which can change them.", "The remaining notes are on the crystal's structure and ground state.", "With spin–orbit coupling a gap in r²SCAN is usually too narrow, so it needn't be nearer the real one than the gap without."], "caution": "The crystal's structure or ground state is in some doubt; see the notes after the results.", "structure": {"cell": {"a": 13.73, "b": 13.402, "c": 6.809, "beta": 114.71}, "sites": [["K", "4a", 0, 0, 0], ["K", "4e", 0, 0.224, 0.25], ["K", "4e", 0, 0.4833, 0.25], ["Bi", "8f", 0.238, 0.3554, 0.1688], ["P", "4e", 0, 0.7433, 0.25], ["P", "8f", 0.2409, 0.3933, 0.6373], ["O", "8f", 0.0661, 0.3277, 0.9419], ["O", "8f", 0.0702, 0.1901, 0.679], ["O", "8f", 0.1568, 0.0664, 0.3716], ["O", "8f", 0.1733, 0.338, 0.4215], ["O", "8f", 0.1717, 0.4774, 0.6663], ["O", "8f", 0.2313, 0.1814, 0.1707]], "relaxed_in": "r²SCAN", "starting_structure": "a measured one from the Crystallography Open Database"}, "values": {"gap_slope_with_pressure_meV_per_GPa": 55.0, "gap_slope_with_log_volume_eV": -2.9, "least_direct_gap_slope_with_log_volume_eV": -2.99, "hydrostatic_bulk_modulus_GPa": 52.8}, "ground_state": {"method": "r²SCAN", "program": "dft", "energy_above_hull_meV_per_atom": 0, "band_gap_eV": 4.5, "band_gap_with_spin_orbit_eV": 3.7, "magnetic_order": "none"}, "notes_on_the_results": {"notes": ["With 2% less and more volume (steps of 0.02 in ln V), and the shape and atoms relaxed, the pressure changes by +1.11 and −1.00 GPa, which is a bulk modulus of 52.8 GPa. Each 1% of volume changes a by 0.40%, b by 0.33% and c by 0.41%, and the angles too.", "The r²SCAN gap changes by +58 meV when squeezed and by −58 meV when stretched, so dE/d ln V is −2.90 eV and dE/dP is 55.0 meV per GPa.", "The least direct gap changes by +60 meV when squeezed and by −60 meV when stretched, so its dE/d ln V is −2.99 eV and its dE/dP is 56.7 meV per GPa.", "The remaining notes are on the crystal's structure and ground state.", "The ground state's band edges weren't searched for again with spin–orbit coupling, so its gap with that may be too wide.", "Without spin–orbit coupling, a wide gap in r²SCAN of an oxide of Bi is typically within about 10% of the measured edge of absorption."]}, "run_times": {"this_property": ["r²SCAN relaxation in a fixed cell, 7 runs (40 atoms, 75 k-points): from 35 s (4 steps) to 85 s (7 steps) on 16 vCPUs, summing to 6.5 min.", "r²SCAN single point with band energies, 3 runs (40 atoms, 18 k-points, bands at 45 k-points): 18 to 30 s each on 16 vCPUs, summing to 70 s.", "Together these used 2.0 vCPU-hours."]}}